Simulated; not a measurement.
{"formula": "SnS2", "space_group": "P-3m1", "property": "the optical frequencies, with the atoms that move in each", "method": {"name": "lattice dynamics at Γ, starting from the crystal as relaxed in OFR2", "program": "VASP 6.6.1", "run_in": "OFR2", "as_run": ["VASP calculated the vibrations at Γ from displacements in OFR2, for the relaxed crystal."], "in_general": "The harmonic frequencies at the zone centre of the primitive cell are calculated in the ground state's own method and magnetic order, for a metal or an insulator. They leave out the longitudinal shift, anharmonicity and the rest of the zone, so they can't show that a crystal is stable. Against 15 or more crystals' measurements, r²SCAN's and HSE06's highest frequency was typically 2 or 3% off, more if soft. Our DFT code gives the force constants, or VASP the forces on displaced atoms, from which our own scripts take them. The scripts impose the crystal's symmetry and the acoustic sum rule, and find the modes."}, "notes": ["VASP calculated the vibrations at Γ from displacements in OFR2, for the relaxed crystal."], "values": {"lowest_optical_vibration_at_Γ_in_cm⁻¹": 202, "highest_vibration_at_Γ_without_the_longitudinal_shift_in_cm⁻¹": 341}, "structure": {"cell": {"a": 3.655, "c": 6.103}, "sites": [["Sn", "1a", 0, 0, 0], ["S", "2d", "1/3", "2/3", 0.241]], "relaxed_in": "OFR2", "starting_structure": "a measured one from the Crystallography Open Database"}, "notes_on_the_results": {"notes": ["Optical vibrations at Γ in cm⁻¹, each with the element that has the largest share of its kinetic energy: 202 (×2, 100% S), 205 (×2, 65% S), 309 (100% S), 341 (65% S). In a polar crystal these are the transverse frequencies.", "Each element's frequency in cm⁻¹, if one of its atoms moved in every primitive cell, all in step, with the other atoms held, as a root mean square over sites and directions: Sn 153 and S 226. That leaves out the forces between an atom and its own copies, the nearest 3.7 Å away, so an atom that moved alone could be far faster. The root mean square of all the frequencies at Γ, with the three acoustic ones as zero, is 205 cm⁻¹."]}, "run_times": {"this_calculation": ["VASP, OFR2 forces in one displaced cell for Γ phonons, 3 runs (3 atoms, 243 k-points): 38 to 47 s each on 16 vCPUs, summing to 2.2 min."]}}